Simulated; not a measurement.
{"formula": "Nb12InSb3", "space_group": "Pmmm", "property": "plasma frequency and Fermi velocity", "method": {"name": "r²SCAN", "program": "The DFT code and BoltzTraP2 26.3.1", "known_error": "In our tests on 28 metals, its plasma frequencies missed the measured ones by 13% in the median and were mostly too high, most of all in the magnets Fe and FeSn, at 1.7 and 2.6 times the measured."}, "notes": ["BoltzTraP2 interpolated the bands from 2177 irreducible k-points. The sums over the Fermi surface are at 300 K, without spin–orbit coupling. The plasma frequency is Drude's, unscreened. All electrons are taken to have one mean free path λ, which isn't calculated. Correlations that make electrons heavier are left out."], "structure": {"cell": {"a": 5.293, "b": 5.29, "c": 10.573}, "sites": [["Nb", "2i", 0.2479, 0, 0], ["Nb", "2j", 0.2484, 0, 0.5], ["Nb", "2r", 0, 0.5, 0.1256], ["Nb", "2r", 0, 0.5, 0.374], ["Nb", "4v", 0.5, 0.2467, 0.2519], ["In", "1f", 0.5, 0.5, 0], ["Sb", "1h", 0.5, 0.5, 0.5], ["Sb", "2q", 0, 0, 0.2495]], "relaxed_in": "r²SCAN", "starting_structure": "a calculated one, made by putting other elements into a structure from the Materials Project or the Crystallography Open Database and relaxing it with the learned potential PET-OMat"}, "values": {"plasma_frequency_eV": 2.44, "rms_fermi_velocity_1e5_m_per_s": 1.96, "resistivity_times_mean_free_path_1e-16_ohm_m2": 19.4, "lowest_plasma_frequency_eV": 2.29, "highest_plasma_frequency_eV": 2.53, "resistivity_times_mean_free_path_along_best_axis_1e-16_ohm_m2": 18.2, "resistivity_times_mean_free_path_along_worst_axis_1e-16_ohm_m2": 20.9}, "ground_state": {"method": "r²SCAN", "program": "dft", "energy_above_hull_meV_per_atom": 14, "magnetic_order": "none"}, "notes_on_the_results": {"notes": ["The plasma frequency is 2.53 eV along c, 2.50 along a and 2.29 along b, with a root mean square of 2.44. On their own k-mesh, these sums have 1.10 states per eV and atom at the Fermi level.", "The resistivity times λ is 18.2 × 10⁻¹⁶ Ω m² along a, 19.3 along c and 20.9 along b, with a harmonic mean of 19.4."]}, "run_times": {"this_property": ["r²SCAN single point with band energies, 11 runs (16 atoms, 144 k-points): from 13 s (bands at 60 k-points) to 87 s (bands at 725 k-points) on 16 vCPUs, summing to 9.8 min.", "BoltzTraP2, band interpolation and Boltzmann transport, 5 runs (16 atoms, 16 bands): from 2 s (60 irreducible k-points) to 29 s (2,177 irreducible k-points) on 4 vCPUs (AMD EPYC), summing to 45 s.", "Together these used 2.7 vCPU-hours."]}}